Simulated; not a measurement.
{"formula": "Be2Sn2AsP3", "space_group": "C2", "property": "Seebeck coefficient against doping and temperature", "of": {"carriers": "electrons"}, "method": {"name": "Boltzmann equation at a constant relaxation time, on r²SCAN's bands with spin–orbit coupling", "program": "The DFT code and BoltzTraP2 26.3.1"}, "notes": ["BoltzTraP2 interpolated the bands from 502 k-points that symmetry leaves distinct, and misses further points near the edges by about 2 meV.", "Each mass is that of one parabolic band with as many electrons and the same conductivity or Seebeck coefficient. Those are of the electrons alone, and count the undoped crystal's own among them.", "The values without an axis are for grains of all orientations side by side. In so low a symmetry the axes are the conductivity's principal ones, which are found anew at each doping and temperature.", "While one sign of carrier conducts, the coefficient depends on how the relaxation time changes with energy, and not on its length. The second set of values has scattering in proportion to the density of states, which in doped crystals missed measurements by more, nearly always falling short, and sometimes had the wrong sign.", "Doping only moves the Fermi level in the static crystal's bands, which is crude at 10²¹ per cm³. Phonon drag and polarons are left out, and whether the crystal can be so doped or so heated isn't calculated."], "caution": "Some of these results are doubtful; see the notes after them.", "values": {"net_doping_per_cm3": [1e+18, 1e+19, 1e+20, 1e+21], "seebeck_coefficient_microvolt_per_K": {"300 K": [-456, -262, -97, -39], "600 K": [-553, -356, -176, -78], "900 K": [-606, -426, -240, -116]}, "seebeck_coefficient_with_scattering_by_density_of_states_microvolt_per_K": {"300 K": [-402, -211, -56, -14], "600 K": [-490, -293, -114, -27], "900 K": [-523, -348, -161, -43]}, "seebeck_coefficient_by_axis_microvolt_per_K": {"best conducting": {"300 K": [-457, -263, -97, -36], "600 K": [-552, -355, -176, -73], "900 K": [-608, -424, -237, -110]}, "second": {"300 K": [-456, -262, -99, -38], "600 K": [-553, -356, -174, -75], "900 K": [-606, -423, -236, -111]}, "third": {"300 K": [-448, -252, -88, -61], "600 K": [-560, -365, -198, -119], "900 K": [-590, -468, -290, -166]}}, "conductivity_over_relaxation_time_1e18_per_ohm_m_s": {"300 K": [0.079, 0.78, 7.0, 49], "600 K": [0.069, 0.68, 6.3, 49], "900 K": [0.063, 0.61, 5.8, 49]}, "conductivity_over_relaxation_time_by_axis_1e18_per_ohm_m_s": {"best conducting": {"300 K": [0.11, 1.1, 9.9, 68], "600 K": [0.097, 0.96, 8.9, 67], "900 K": [0.087, 0.85, 8.2, 66]}, "second": {"300 K": [0.11, 1.1, 9.8, 67], "600 K": [0.097, 0.96, 8.9, 66], "900 K": [0.087, 0.85, 8.1, 65]}, "third": {"300 K": [0.015, 0.15, 1.1, 13], "600 K": [0.013, 0.12, 1.1, 14], "900 K": [0.013, 0.13, 1.2, 16]}}, "undoped_seebeck_coefficient_microvolt_per_K": {"600 K": -1, "900 K": 15}, "undoped_seebeck_coefficient_with_scattering_by_density_of_states_microvolt_per_K": {"600 K": 262, "900 K": 117}, "undoped_seebeck_coefficient_by_axis_microvolt_per_K": {"best conducting": {"600 K": 48, "900 K": 8}, "second": {"600 K": -202, "900 K": -119}, "third": {"600 K": 376, "900 K": 355}}, "undoped_conductivity_over_relaxation_time_1e18_per_ohm_m_s": {"600 K": 0.00022, "900 K": 0.013}, "undoped_conductivity_over_relaxation_time_by_axis_1e18_per_ohm_m_s": {"best conducting": {"600 K": 0.00029, "900 K": 0.017}, "second": {"600 K": 0.00026, "900 K": 0.015}, "third": {"600 K": 9.9e-05, "900 K": 0.0063}}, "undoped_carriers_of_each_sign_per_cm3": {"600 K": 1600000000000000.0, "900 K": 1e+17}, "fermi_level_above_the_conduction_band_bottom_eV": {"300 K": [-0.07, -0.01, 0.09, 0.35], "600 K": [-0.2, -0.08, 0.06, 0.34], "900 K": [-0.36, -0.18, 0.01, 0.32]}, "conductivity_mass_in_electron_masses": {"300 K": [0.36, 0.36, 0.4, 0.57], "600 K": [0.41, 0.41, 0.45, 0.57], "900 K": [0.46, 0.46, 0.48, 0.57]}, "seebeck_mass_in_electron_masses": {"300 K": [0.75, 0.75, 0.75, 1.3], "600 K": [0.79, 0.8, 0.84, 1.4], "900 K": [0.91, 0.92, 0.97, 1.4]}, "highest_power_factor_over_relaxation_time_1e10_W_per_m_K2_s": {"300 K": 7.6, "600 K": 30, "900 K": 66}, "doping_at_that_power_factor_per_cm3": {"300 K": 1e+21, "600 K": 1e+21, "900 K": 1e+21}, "seebeck_coefficient_at_that_power_factor_microvolt_per_K": {"300 K": -39, "600 K": -78, "900 K": -116}, "with_a_coefficient_of_at_least_100_microvolt_per_K": {"highest_power_factor_over_relaxation_time_1e10_W_per_m_K2_s": {"300 K": 7.2, "600 K": 24}, "doping_at_that_power_factor_per_cm3": {"300 K": 4e+19, "600 K": 4e+20}, "seebeck_coefficient_at_that_power_factor_microvolt_per_K": {"300 K": -147, "600 K": -101}}, "gap_of_these_bands_eV": 1.04}, "structure": {"cell": {"a": 12.241, "b": 5.459, "c": 5.459, "beta": 116.31}, "sites": [["Be", "4c", 0.1285, 0, 0.3872], ["Sn", "4c", 0.1259, 0.5118, 0.872], ["As", "2a", 0, 0.2001, 0], ["P", "2b", 0, 0.8081, 0.5], ["P", "4c", 0.2499, 0.2562, 0.7005]], "relaxed_in": "r²SCAN", "starting_structure": "a calculated one from the Open Quantum Materials Database"}, "ground_state": {"method": "r²SCAN", "program": "dft", "energy_above_hull_meV_per_atom": 6, "magnetic_order": "none"}, "notes_on_the_results": {"notes": ["The undoped crystal's own electrons and holes change the coefficient by 10 μV/K or more up to 10¹⁸ per cm³ at 900 K, and the second set's often at heavier doping and lower temperature too. Those values hang on the gap, and on giving electrons and holes the same relaxation time. r²SCAN usually makes a gap too narrow. HSE06 gives these bands a gap of 1.44 eV.", "The bands have a gap of 1.04 eV, against a gap of 1.07 eV without spin–orbit coupling.", "Within 0.3 eV of their bottom, the conduction bands have minima at a point near k = (0.69, 0, 0) (2 valleys). Here k is in the reciprocal axes of the conventional cell. Valleys with a barrier of under 15 meV between them count as one.", "The undoped values hang on the gap, and the coefficient above all on the assumption that electrons and holes have the same relaxation time. At 600 K the two sets disagree even in its sign, so the bands alone don't settle it. At 600 K they hold only for a perfect crystal, since a real one's defects can outnumber so few carriers. At 300 K the gap is too wide for the sums to give them.", "The highest power factor is sought among the dopings of 10¹⁷ to 10²¹ per cm³ that give the coefficient the carriers' own sign, and leave the Fermi level within 0.5 eV of the gap. At 300, 600 and 900 K it is still rising at one of those limits. At 300 and 600 K its coefficient is under 100 μV/K in size, so the carriers' own conduction of heat would leave a poor thermoelectric.", "The remaining notes are on the crystal's structure and ground state.", "At its size, the gap in r²SCAN is typically 20 to 40% too narrow, by our tests, and can be under half the real one."], "on_the_method": {"known_error": "In our only tests with gaps over 1 eV in r²SCAN, on three oxides and TiCoSb, whose gaps reach 2.2 eV, it fell short of all 14 measured coefficients, typically by a third."}}, "run_times": {"this_property": ["r²SCAN+SOC single point with band energies, 3 runs (8 atoms, 60 k-points): from 14 s (bands at 72 k-points) to 63 s (bands at 257 k-points) on 16 vCPUs (AMD EPYC), summing to 1.8 min.", "BoltzTraP2, band interpolation and Boltzmann transport (8 atoms, 16 bands, 502 irreducible k-points): 9 s on 4 vCPUs (AMD EPYC).", "BoltzTraP2, band interpolation and search for valleys (8 atoms, 16 bands, 502 irreducible k-points): 8 s on 4 vCPUs (AMD EPYC).", "Together these used 30 vCPU-minutes."]}}